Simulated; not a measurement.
{"formula": "NaCu2NbS4", "space_group": "Ama2", "property": "electric field gradients and quadrupole couplings", "method": {"name": "r²SCAN", "program": "dft", "known_error": "In our tests on 74 crystals, 83 quadrupole couplings of various elements lay typically 10% from the measured ones, and within 25% four times in five, though small ones can be far off."}, "notes": ["The gradients are for atoms at rest. Vzz is the tensor's principal value of largest size. A coupling is the size of eQVzz/h, for the isotope's tabulated quadrupole moment Q (Stone, IAEA, INDC(NDS)-0833, 2021). A site's number counts its element's sites in the structure's order.", "The remaining notes are on the crystal's structure and ground state.", "r²SCAN puts Cu's and Ag's filled d levels too high, so such a compound's gap is typically 0.6 to 1.1 eV too narrow, and can close."], "caution": "Some of these results are doubtful; see the notes after them.", "structure": {"cell": {"a": 7.528, "b": 18.346, "c": 5.541}, "sites": [["Na", "4b", 0.25, 0.1707, 0], ["Cu", "4a", 0, 0, 0.0819], ["Cu", "4b", 0.25, 0.3971, 0.0678], ["Nb", "4b", 0.25, 0.3895, 0.5658], ["S", "4b", 0.25, 0.2934, 0.3071], ["S", "4b", 0.25, 0.4958, 0.3329], ["S", "8c", 0.0046, 0.3961, 0.8148]], "relaxed_in": "r²SCAN", "starting_structure": "a measured one from the Crystallography Open Database"}, "values": {"sites": {"Na": {"Vzz_1e21_V_per_m2": 0.18, "asymmetry": 0.72, "isotope": "23Na", "quadrupole_coupling_size_MHz": 0.452, "highest_NQR_line_MHz": 0.245}, "Cu1": {"Vzz_1e21_V_per_m2": -1.37, "asymmetry": 0.92, "Vzz_axis": "at 49° to its shortest bond (to S)", "isotope": "63Cu", "quadrupole_coupling_size_MHz": 7.3, "highest_NQR_line_MHz": 4.13}, "Cu2": {"Vzz_1e21_V_per_m2": -2.05, "asymmetry": 0.31, "Vzz_axis": "at 26° to its shortest bond (to S)", "isotope": "63Cu", "quadrupole_coupling_size_MHz": 10.9, "highest_NQR_line_MHz": 5.54}, "Nb": {"Vzz_1e21_V_per_m2": -4.03, "asymmetry": 0.18, "isotope": "93Nb", "quadrupole_coupling_size_MHz": 31.2, "highest_NQR_line_MHz": 5.18}, "S1": {"Vzz_1e21_V_per_m2": 4.81, "asymmetry": 0.04, "isotope": "33S", "quadrupole_coupling_size_MHz": 8.07, "highest_NQR_line_MHz": 4.03}, "S2": {"Vzz_1e21_V_per_m2": -2.02, "asymmetry": 0.29, "isotope": "33S", "quadrupole_coupling_size_MHz": 3.38, "highest_NQR_line_MHz": 1.72}, "S3": {"Vzz_1e21_V_per_m2": 4.81, "asymmetry": 0.16, "isotope": "33S", "quadrupole_coupling_size_MHz": 8.08, "highest_NQR_line_MHz": 4.06}}}, "ground_state": {"method": "r²SCAN", "program": "dft", "energy_above_hull_meV_per_atom": 24, "magnetic_order": "none"}, "notes_on_the_results": {"notes": ["By Löwdin's projections, Cu1's d orbitals hold 9.72 electrons, and dxy + dx²−y² − (dxz + dyz)/2 − dz² is +0.03, with z along the axis of Vzz; Cu2's d orbitals hold 9.72 electrons, and dxy + dx²−y² − (dxz + dyz)/2 − dz² is +0.01, with z along the axis of Vzz. These counts move charge from anions to cations, so they compare only between sites with like neighbours, and to about 0.03 electron. A positive imbalance makes Vzz more positive, but uneven p orbitals, which aren't counted, often outweigh it.", "Where the asymmetry is near 1, Vzz's sign and axis say little.", "The remaining notes are on the crystal's structure and ground state.", "The crystal's relaxation moved far from the starting structure."]}, "run_times": {"this_property": ["r²SCAN single point with electric field gradients (16 atoms, 135 k-points): 56 s on 4 vCPUs (AMD EPYC).", "r²SCAN single point (16 atoms, 135 k-points): 58 s on 4 vCPUs (AMD EPYC).", "Together these used 7.6 vCPU-minutes."]}}